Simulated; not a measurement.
{"formula": "CaMgSn", "space_group": "P4/nmm", "property": "refractive index and optical absorption", "method": {"name": "r²SCAN by independent particles, moved to HSE06's gap, without excitons, local fields, phonons or spin–orbit coupling", "program": "dft", "known_error": "In our test on PbTe, whose gap spin–orbit coupling nearly closes, this method falsely made it a solar cell of 28% efficiency."}, "caution": "Some of these results are doubtful; see the notes after them.", "structure": {"origin_choice": 2, "cell": {"a": 4.624, "c": 7.708}, "sites": [["Ca", "2c", 0.25, 0.25, 0.3399], ["Mg", "2a", 0.75, 0.25, 0], ["Sn", "2c", 0.25, 0.25, 0.761]], "relaxed_in": "r²SCAN", "starting_structure": "a calculated one from the Alexandria database"}, "values": {"refractive_index_at_long_wavelengths": 4.14, "electronic_permittivity": 17.1, "refractive_index_at_589_nm": 5.64, "refractive_index_at_589_nm_by_polarisation": {"across c": 5.16, "along c": 6.57}, "birefringence_at_long_wavelengths": 0.162, "birefringence_at_589_nm": 1.413, "abbe_number": null, "onset_of_direct_absorption_at_1_per_μm_eV": 0.51, "onset_above_band_gap_eV": 0.36, "onset_of_direct_absorption_at_10_per_μm_eV": 1.73, "direct_absorption_at_589_nm_per_μm": 48, "efficiency_of_an_ideal_solar_cell_0.5_μm_thick_by_direct_absorption_percent": 0.5}, "ground_state": {"method": "r²SCAN", "program": "dft", "energy_above_hull_meV_per_atom": 24, "magnetic_order": "none"}, "notes_on_the_results": {"notes": ["Spin–orbit coupling takes much of HSE06's gap, so this spectrum, which lacks it, may be far from the real one.", "Every transition is moved up by 0.11 eV, which makes the least direct gap 0.28 eV, as in HSE06. The band gap in HSE06 is 0.15 eV, and without phonons nothing is absorbed between the two.", "The transition across r²SCAN's least direct gap, at Γ, is forbidden or nearly so: its Kane energy 2|p|²/m is under 0.01 eV. The first transition at that point whose mean Kane energy is 1 eV or more lies 1.34 eV higher.", "Some polarisation reaches 1 per μm at 0.44 eV, and at 1.30 eV all of them do, a spread of 0.86 eV. By axis, it is first reached at 0.44 eV across c and 1.30 eV along c.", "Up to 7 eV, the mean ε₂, smoothed by 0.1 eV, has a peak of 38 at 2.4 eV.", "Light of 589 nm lies above the direct gap, so the index there is the real part of a complex one, which we haven't tested and which can change fast with the wavelength. The mean index doesn't rise from 656 nm to 486, where it is 6.03 and 3.80, so it has no Abbe number.", "Sunlight (AM1.5G) offers 69.0 mA/cm² above the band gap of 0.15 eV, of which a film 500 nm thick on a mirror, with no reflection at its front, absorbs 63.6 by direct transitions. With only the radiative loss of a perfect absorber with that gap, a film's efficiency would be 0.5%.", "Spin–orbit coupling, which is left out, leaves little or no band gap, and may move the onsets too. A solar cell's efficiency could be far from this one.", "The onsets share the error of HSE06's gap. In our tests on 27 semiconductors to which it gave under 1 eV, HSE06 missed the measured gap by 0.2 eV on average.", "The remaining notes are on the crystal's structure and ground state.", "The crystal lies 24 meV per atom above another structure of this formula, a measured one (COD 1539684) in space group Pnma.", "In r²SCAN, a gap as narrow as this crystal's is often half the real one, or less.", "Spin–orbit coupling takes the ground state's density of states at the Fermi level from 0.00 to 0.03 per eV per atom."]}, "run_times": {"this_property": ["HSE06 single point with band energies, 7 runs (6 atoms, 108 k-points): from 16 s to 27 s (both of those: bands at 3 k-points) on 16 vCPUs (AMD EPYC), summing to 2.3 min.", "r²SCAN single point with independent-particle optics (6 atoms, 192 k-points, 48-point k-mesh for the optics, 75 bands, k·p interpolation between the k-points): 33 s on 4 vCPUs (AMD EPYC).", "r²SCAN single point with independent-particle optics (6 atoms, 192 k-points, 1 k-point for the optics, 19 empty bands): 9 s on 4 vCPUs (AMD EPYC).", "Together these used 40 vCPU-minutes."]}}